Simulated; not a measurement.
{"formula": "MgSeO4", "space_group": "Cmce", "property": "refractive index and optical absorption", "method": {"name": "r²SCAN by independent particles, moved to HSE06's gap, without excitons, local fields, phonons or spin–orbit coupling", "program": "dft", "known_error": "In our tests on 54 crystals with direct gaps over 1.2 eV, it missed the refractive index measured below the gap by 3% on average, while Abbe numbers were about a quarter too high, and absorption near the edge was often only half the measured."}, "notes": ["Local fields, which are strong in a molecule or a molecular ion, would lower the index most along its bonds, and can halve the birefringence.", "The remaining notes are on the crystal's structure and ground state.", "The gap in r²SCAN is typically 20 to 30% too narrow, by our tests."], "structure": {"cell": {"a": 6.677, "b": 13.315, "c": 6.311}, "sites": [["Mg", "8f", 0, 0.1072, 0.1345], ["Se", "8f", 0, 0.1296, 0.6023], ["O", "8f", 0, 0.0517, 0.8075], ["O", "8f", 0, 0.2413, 0.7043], ["O", "16g", 0.1879, 0.1099, 0.4395]], "relaxed_in": "r²SCAN", "starting_structure": "a guess, made by putting other elements into another crystal's structure, and relaxing or resizing it with learned potentials"}, "values": {"refractive_index_at_long_wavelengths": 1.74, "electronic_permittivity": 3.02, "refractive_index_at_589_nm": 1.76, "refractive_index_at_589_nm_by_polarisation": {"along a": 1.71, "along b": 1.74, "along c": 1.82}, "birefringence_at_long_wavelengths": 0.1, "birefringence_at_589_nm": 0.105, "abbe_number": 54, "onset_of_direct_absorption_at_1_per_μm_eV": 5.97, "onset_above_band_gap_eV": 0.74, "onset_of_direct_absorption_at_10_per_μm_eV": 6.44, "direct_absorption_at_589_nm_per_μm": 0, "efficiency_of_an_ideal_solar_cell_0.5_μm_thick_by_direct_absorption_percent": 0.0}, "ground_state": {"method": "r²SCAN", "program": "dft", "energy_above_hull_meV_per_atom": 59, "magnetic_order": "none"}, "notes_on_the_results": {"notes": ["Every transition is moved up by 1.30 eV, which makes the least direct gap 5.42 eV, as in HSE06. The band gap in HSE06 is 5.24 eV, and without phonons nothing is absorbed between the two.", "The transition across r²SCAN's least direct gap, at Γ, is forbidden or nearly so: its Kane energy 2|p|²/m is under 0.01 eV. The first transition at that point whose mean Kane energy is 1 eV or more lies 0.55 eV higher.", "Direct absorption that is under 1 per μm, but can still matter in a thick piece, begins at the least direct gap of 5.42 eV.", "Some polarisation reaches 1 per μm at 5.90 eV, and at 6.05 eV all of them do, a spread of 0.15 eV. By axis, it is first reached at 6.05 eV along a, 5.97 eV along b and 5.90 eV along c.", "Up to 12 eV, the mean ε₂, smoothed by 0.1 eV, has peaks of 2.1 at 8.0 eV and 3.5 at 10.2 eV.", "The onsets share the error of HSE06's gap. In our tests on crystals other than halides to which it gave 4 to 6 eV, HSE06 missed 14 measured band gaps by 0.4 eV on average, nearly always too narrow, and 28 edges of absorption by as much, either way.", "The remaining notes are on the crystal's structure and ground state.", "The crystal lies 59 meV per atom above another structure of this formula, one from the Materials Project in space group Cmcm."]}, "run_times": {"this_property": ["HSE06 single point with band energies (24 atoms, 3×3×3 k-mesh, bands at 6 k-points): 30 s on 16 vCPUs (Intel Xeon).", "r²SCAN single point with independent-particle optics (24 atoms, 72 k-points, 36-point k-mesh for the optics, 165 bands, k·p interpolation between the k-points): 1.7 min on 4 vCPUs (Intel Xeon).", "r²SCAN single point with independent-particle optics (24 atoms, 72 k-points, 1 k-point for the optics, 39 empty bands): 35 s on 4 vCPUs (Intel Xeon).", "Together these used 17 vCPU-minutes."]}}